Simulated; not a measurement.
{"formula": "Mg2FeH6", "space_group": "Fm-3m", "property": "refractive index and optical absorption", "method": {"name": "r²SCAN by independent particles, moved to HSE06's gap, without excitons, local fields, phonons or spin–orbit coupling", "program": "dft"}, "notes": ["The onsets share the error of HSE06's gap. In our tests on eight compounds of Cr, Fe, Co or Ni without moments, HSE06's gap was always wider than the measured one, by 0.5 to 2.3 eV, about as much as it lay above plain r²SCAN's.", "The remaining notes are on the crystal's structure and ground state.", "The gap in r²SCAN is typically 20 to 30% too narrow, by our tests."], "caution": "Some of these results are doubtful; see the notes after them.", "structure": {"cell": {"a": 6.359}, "sites": [["Mg", "8c", 0.25, 0.25, 0.25], ["Fe", "4a", 0, 0, 0], ["H", "24e", 0.243, 0, 0]], "relaxed_in": "r²SCAN", "starting_structure": "a measured one, of the deuterated compound, from the Crystallography Open Database"}, "values": {"refractive_index_at_long_wavelengths": 2.07, "electronic_permittivity": 4.3, "refractive_index_at_589_nm": 2.12, "abbe_number": 36, "onset_of_direct_absorption_at_1_per_μm_eV": 5.12, "onset_above_band_gap_eV": 0.86, "onset_of_direct_absorption_at_10_per_μm_eV": 5.47, "direct_absorption_at_589_nm_per_μm": 0, "efficiency_of_an_ideal_solar_cell_0.5_μm_thick_by_direct_absorption_percent": 0.0}, "ground_state": {"method": "r²SCAN", "program": "dft", "energy_above_hull_meV_per_atom": 0, "magnetic_order": "none"}, "notes_on_the_results": {"notes": ["The shift to HSE06's gap, of 1.78 eV, is probably set by d or f levels. It would then be false for the other transitions, and this spectrum far from the real one.", "Every transition is moved up by 1.78 eV, which makes the least direct gap 4.25 eV, as in HSE06. That is also its band gap.", "The transition across r²SCAN's least direct gap, at X, is forbidden or nearly so: its Kane energy 2|p|²/m is under 0.01 eV. No transition at that point up to 3.0 eV higher has a mean Kane energy of 1 eV.", "Direct absorption that is under 1 per μm, but can still matter in a thick piece, begins at the least direct gap of 4.25 eV.", "Up to 11 eV, the mean ε₂, smoothed, has peaks of 2.0 at 5.6 eV, 9.5 at 7.9 eV, 11 at 9.2 eV and 8.9 at 9.9 eV.", "If this gap lies between the filled and the empty d levels of Fe, HSE06 may overstate it, since in pyrite it sets such levels over 1 eV farther apart than GW does (Zhang and Jiang, 2021, Front. Chem. 9, 747972). The onsets would then be too high, and the index too low."], "on_the_method": {"known_error": "In our test on pyrite, in which so large a shift was set by d levels, this method put the edge of absorption over 1 eV too high."}}, "run_times": {"this_property": ["HSE06 single point with band energies (9 atoms, 5×5×5 k-mesh, bands at 4 k-points): 6 s on 16 vCPUs (AMD EPYC).", "r²SCAN single point with independent-particle optics, 2 runs (9 atoms, 7×7×7 k-mesh): 4 s (1 k-point for the optics, 17 empty bands) and 6 s (24 empty bands) on 4 vCPUs (AMD EPYC).", "Together these used 2.3 vCPU-minutes."]}}